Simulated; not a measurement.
{"material": "amorphous Al₀.₅Si₀.₅O₁.₂₇N₀.₃₂ on GaN", "family": "amorphous insulators on GaN and silicon carbide", "design": {"channel": "GaN", "host": "Al", "guest": "Si", "share": 0.5, "nitrogen": 0.2}, "what": "one cell of amorphous Al₀.₅Si₀.₅O₁.₂₇N₀.₃₂", "formula": "Al24N16O60Si24", "method": "Quenched from the melt with the learned potential PET-MAD, which also gave the vibrations, and relaxed with its cell in r²SCAN (our DFT code). The gap with vibrations is from one snapshot, so its difference from the gap at rest is noisy. A gap is at Γ. It passes over one filled level for every 20 anions, and up to as many empty ones that are spread over fewer than ten atoms. The optical permittivity is from r²SCAN in VASP.", "check_against_measurements": {"summary": "Barriers for holes were compared with 18 photoemission values from three groups, mostly of simple oxides on GaN. A change of insulator within one group's values was 0.63 eV off, against 1.03 eV for predicting no change, but among the metal oxides alone it was hardly better than predicting no change. Barriers for electrons failed the same check (1.6 eV off, no better than no change), and oxynitrides, the interface's own dipole and the other properties are unchecked.", "properties": {"barrier for holes": {"bar": "missed, with an error in a change of 0.63 eV, where 0.5 was allowed and predicting no change gives 1.03", "least_change_taken_as_resolved": "0.65 eV"}}, "failed": {"barrier for electrons": "an error in a change of 1.63 eV, against a bar of 0.50 and 1.60 for predicting no change"}}, "known_limit": "Against 12 measured cases on GaN and SiC, ten of this method's conduction edges were within about 0.8 eV, as often high as low. MgO's was about 3 eV too low, and that of an oxide of Al and Ti 1.5 eV too high. So a change in the barrier for electrons between insulators was no better than predicting none.", "caveats": ["By our own rule, a cell is partly crystallised if its cations' strongest Bragg peak is over half a perfect crystal's. Glassy ones have 0.15 to 0.4 of it, and some lie between.", "The hybrid's gaps of these glasses can miss those of real films by about 2 eV either way. Silica's is 9.9 eV against a measured 8.9 (Afanas'ev and Stesmans, 2000), and MgO's barriers on GaN are 2.3 eV for holes and 0.1 for electrons, against a measured 1.2 and 2.8 (Supardan and colleagues, 2019)."], "quench_ps": 13.8, "partly_crystallised": false, "density_g_cm3": 2.526, "optical_permittivity_zz": 2.595, "gap_ev": {"r2scan": 4.261, "hse06": 5.235, "dielectric_dependent_pbe0": 7.228, "dielectric_dependent_pbe0_with_vibrations": 7.142}, "cations": {"Al": {"anions_around": 4.125, "median_bond_angstrom": 1.825}, "Si": {"anions_around": 4.0, "median_bond_angstrom": 1.648}}, "largest_force_left_ev_angstrom": 0.04, "structure_from_learned_potential": {"lattice_angstrom": [[11.797, 0.0, 0.0], [0.0, 11.797, 0.0], [0.0, 0.0, 11.797]], "sites_fractional": [["Al", 0.8577, 0.5704, 0.3468], ["O", 0.6814, 0.1862, 0.2607], ["O", 0.2415, 0.9167, 0.4807], ["O", 0.9276, 0.9941, 0.9546], ["Si", 0.6374, 0.3598, 0.5953], ["Al", 0.3435, 0.364, 0.7494], ["O", 0.0626, 0.1097, 0.6069], ["Si", 0.7707, 0.4803, 0.0049], ["Si", 0.9824, 0.3311, 0.0889], ["Si", 0.2229, 0.7967, 0.1914], ["Si", 0.4341, 0.1412, 0.0712], ["O", 0.6171, 0.7043, 0.4723], ["O", 0.0767, 0.4915, 0.5583], ["O", 0.6576, 0.437, 0.0653], ["O", 0.3211, 0.397, 0.2779], ["Al", 0.8028, 0.1567, 0.6967], ["Si", 0.8671, 0.9568, 0.0696], ["O", 0.147, 0.7542, 0.0881], ["Al", 0.4433, 0.9313, 0.2227], ["Si", 0.4597, 0.7104, 0.1176], ["N", 0.1261, 0.7117, 0.4849], ["Si", 0.1439, 0.4455, 0.9254], ["O", 0.4082, 0.5061, 0.8031], ["N", 0.363, 0.8131, 0.1647], ["O", 0.5332, 0.0859, 0.7623], ["O", 0.1024, 0.3738, 0.0377], ["O", 0.7121, 0.2607, 0.6548], ["Si", 0.1663, 0.6978, 0.9629], ["O", 0.2376, 0.3719, 0.8552], ["O", 0.0295, 0.4731, 0.8564], ["O", 0.2715, 0.5784, 0.543], ["O", 0.4372, 0.5181, 0.4102], ["O", 0.7026, 0.4799, 0.6299], ["Si", 0.7597, 0.5785, 0.7711], ["O", 0.9443, 0.9774, 0.1784], ["O", 0.0894, 0.3111, 0.6748], ["O", 0.85, 0.6747, 0.835], ["N", 0.5894, 0.7837, 0.1202], ["O", 0.9827, 0.3316, 0.2248], ["Al", 0.4016, 0.2651, 0.5435], ["Si", 0.4052, 0.0867, 0.7073], ["N", 0.4076, 0.1113, 0.5678], ["N", 0.5537, 0.2237, 0.0502], ["Si", 0.4865, 0.0874, 0.4492], ["Al", 0.9797, 0.0108, 0.5362], ["Al", 0.7128, 0.9692, 0.5427], ["O", 0.4508, 0.7681, 0.7804], ["Al", 0.0632, 0.6874, 0.3437], ["Al", 0.9892, 0.5996, 0.7936], ["Si", 0.0581, 0.1866, 0.7145], ["O", 0.0013, 0.0029, 0.3906], ["O", 0.7915, 0.6151, 0.049], ["O", 0.4716, 0.8592, 0.5648], ["N", 0.3938, 0.7504, 0.4126], ["O", 0.0381, 0.8895, 0.5958], ["Al", 0.6123, 0.2845, 0.3424], ["O", 0.6157, 0.9111, 0.8908], ["O", 0.4674, 0.6203, 0.6036], ["Si", 0.0207, 0.9247, 0.2826], ["Al", 0.9734, 0.1288, 0.9144], ["O", 0.8794, 0.5487, 0.6922], ["N", 0.7599, 0.6746, 0.2885], ["O", 0.4413, 0.6552, 0.9945], ["O", 0.3504, 0.2083, 0.7649], ["Al", 0.3689, 0.5309, 0.9525], ["Al", 0.004, 0.3959, 0.3531], ["O", 0.9784, 0.7949, 0.2987], ["Al", 0.2664, 0.1137, 0.8586], ["Al", 0.5973, 0.8019, 0.7773], ["N", 0.2859, 0.3659, 0.5865], ["O", 0.0035, 0.5547, 0.3137], ["O", 0.7645, 0.8621, 0.4561], ["O", 0.6602, 0.9155, 0.6882], ["Si", 0.4337, 0.4868, 0.2788], ["O", 0.6174, 0.063, 0.4819], ["Si", 0.4013, 0.2829, 0.2731], ["O", 0.2472, 0.7939, 0.6538], ["Al", 0.2716, 0.6676, 0.4196], ["Al", 0.7281, 0.7182, 0.1475], ["N", 0.5223, 0.3723, 0.2342], ["Si", 0.5424, 0.3641, 0.083], ["Si", 0.4911, 0.7267, 0.5153], ["O", 0.7332, 0.0074, 0.0814], ["O", 0.6607, 0.3527, 0.4593], ["Al", 0.6437, 0.1255, 0.1365], ["O", 0.9534, 0.2099, 0.0317], ["Al", 0.3991, 0.4867, 0.5521], ["Al", 0.8313, 0.5083, 0.558], ["O", 0.754, 0.4794, 0.8695], ["Al", 0.6061, 0.9173, 0.0435], ["N", 0.3207, 0.9948, 0.7745], ["Al", 0.4897, 0.6207, 0.7526], ["O", 0.3321, 0.1211, 0.9869], ["O", 0.8724, 0.439, 0.4276], ["O", 0.8351, 0.0504, 0.5879], ["O", 0.8335, 0.8178, 0.062], ["Si", 0.64, 0.0114, 0.7916], ["O", 0.2045, 0.6867, 0.2832], ["O", 0.4506, 0.5995, 0.205], ["Si", 0.1426, 0.3667, 0.5593], ["O", 0.2342, 0.7881, 0.8902], ["O", 0.0286, 0.6898, 0.929], ["O", 0.9304, 0.1859, 0.7743], ["N", 0.6407, 0.6571, 0.7671], ["Si", 0.1411, 0.6093, 0.5888], ["O", 0.8307, 0.6416, 0.4835], ["O", 0.748, 0.0843, 0.8142], ["N", 0.4333, 0.9807, 0.3664], ["Al", 0.3125, 0.8405, 0.778], ["O", 0.4331, 0.4192, 0.0259], ["O", 0.1156, 0.1403, 0.8387], ["Al", 0.8885, 0.7093, 0.972], ["O", 0.157, 0.9077, 0.2442], ["O", 0.8793, 0.4164, 0.0503], ["O", 0.0996, 0.3219, 0.4377], ["N", 0.463, 0.2264, 0.3929], ["Si", 0.1576, 0.8383, 0.5622], ["O", 0.0998, 0.6461, 0.7102], ["Si", 0.7402, 0.7332, 0.4214], ["Si", 0.3747, 0.8866, 0.46], ["N", 0.5127, 0.0215, 0.1162], ["O", 0.3657, 0.1868, 0.1854], ["N", 0.2181, 0.5643, 0.9652], ["N", 0.4942, 0.3689, 0.6199]]}, "structure_after_r2scan": {"lattice_angstrom": [[11.74, 0.399, 0.169], [0.399, 11.828, 0.087], [0.169, 0.087, 11.877]], "sites_fractional": [["Al", 0.8692, 0.5721, 0.3522], ["O", 0.6745, 0.1702, 0.2536], ["O", 0.2339, 0.9214, 0.4774], ["O", 0.9298, 0.9966, 0.961], ["Si", 0.6428, 0.3529, 0.5828], ["Al", 0.3493, 0.3645, 0.7472], ["O", 0.0463, 0.1147, 0.6046], ["Si", 0.7747, 0.4763, 0.017], ["Si", 0.9991, 0.3285, 0.0941], ["Si", 0.2213, 0.7966, 0.1912], ["Si", 0.4282, 0.1476, 0.0687], ["O", 0.6233, 0.712, 0.4772], ["O", 0.0793, 0.4987, 0.5655], ["O", 0.6619, 0.4281, 0.0732], ["O", 0.3115, 0.4047, 0.2684], ["Al", 0.8013, 0.1488, 0.7024], ["Si", 0.8637, 0.9522, 0.0705], ["O", 0.1491, 0.7539, 0.0899], ["Al", 0.4369, 0.9316, 0.2191], ["Si", 0.4597, 0.7124, 0.1146], ["N", 0.1329, 0.7134, 0.4841], ["Si", 0.1511, 0.4509, 0.9282], ["O", 0.4157, 0.5059, 0.8003], ["N", 0.3602, 0.8175, 0.1627], ["O", 0.5367, 0.0831, 0.7516], ["O", 0.1135, 0.3799, 0.0415], ["O", 0.7117, 0.2565, 0.6572], ["Si", 0.1655, 0.703, 0.9627], ["O", 0.2436, 0.374, 0.854], ["O", 0.0334, 0.4803, 0.8632], ["O", 0.2762, 0.586, 0.5645], ["O", 0.4006, 0.5272, 0.4026], ["O", 0.702, 0.4705, 0.6048], ["Si", 0.765, 0.5839, 0.7892], ["O", 0.929, 0.9747, 0.1824], ["O", 0.0838, 0.3102, 0.6755], ["O", 0.8485, 0.6768, 0.8457], ["N", 0.5874, 0.7814, 0.1187], ["O", 0.0014, 0.3291, 0.2293], ["Al", 0.4026, 0.265, 0.5428], ["Si", 0.4068, 0.0842, 0.7035], ["N", 0.4028, 0.1112, 0.5652], ["N", 0.5489, 0.2237, 0.0491], ["Si", 0.4795, 0.0831, 0.4442], ["Al", 0.973, 0.0155, 0.5334], ["Al", 0.7126, 0.9693, 0.541], ["O", 0.4474, 0.7646, 0.7721], ["Al", 0.0716, 0.6865, 0.3465], ["Al", 0.9888, 0.6038, 0.7957], ["Si", 0.0504, 0.1869, 0.7138], ["O", 0.9902, 0.0074, 0.3883], ["O", 0.7924, 0.6109, 0.0573], ["O", 0.4633, 0.8624, 0.5625], ["N", 0.3954, 0.7525, 0.4135], ["O", 0.0319, 0.8922, 0.5924], ["Al", 0.6074, 0.27, 0.3384], ["O", 0.6098, 0.904, 0.8861], ["O", 0.4765, 0.6162, 0.5951], ["Si", 0.0115, 0.9251, 0.2841], ["Al", 0.9796, 0.1271, 0.9193], ["O", 0.8736, 0.5466, 0.6997], ["N", 0.7665, 0.6767, 0.2936], ["O", 0.441, 0.6601, 0.993], ["O", 0.3532, 0.2085, 0.7617], ["Al", 0.3751, 0.5386, 0.9484], ["Al", 0.0175, 0.3952, 0.3546], ["O", 0.9796, 0.7951, 0.3046], ["Al", 0.2686, 0.1207, 0.8571], ["Al", 0.5914, 0.7982, 0.7736], ["N", 0.287, 0.3691, 0.5923], ["O", 0.0172, 0.5543, 0.3187], ["O", 0.7692, 0.864, 0.4532], ["O", 0.6613, 0.9064, 0.6841], ["Si", 0.422, 0.4884, 0.2714], ["O", 0.612, 0.0577, 0.4741], ["Si", 0.394, 0.2864, 0.2709], ["O", 0.2421, 0.8027, 0.6554], ["Al", 0.2868, 0.6564, 0.4207], ["Al", 0.7281, 0.7177, 0.1548], ["N", 0.516, 0.3698, 0.2349], ["Si", 0.5438, 0.3629, 0.0844], ["Si", 0.4926, 0.7301, 0.5147], ["O", 0.7257, 0.0001, 0.0733], ["O", 0.6645, 0.3291, 0.4492], ["Al", 0.6347, 0.1167, 0.1319], ["O", 0.9801, 0.2092, 0.0352], ["Al", 0.3985, 0.4873, 0.5539], ["Al", 0.8345, 0.5095, 0.562], ["O", 0.7599, 0.4813, 0.8825], ["Al", 0.6015, 0.9136, 0.0382], ["N", 0.3259, 0.9971, 0.7772], ["Al", 0.494, 0.6166, 0.7434], ["O", 0.3281, 0.1332, 0.9853], ["O", 0.8835, 0.4402, 0.4308], ["O", 0.8278, 0.0475, 0.5891], ["O", 0.8349, 0.8139, 0.0678], ["Si", 0.6414, 0.0017, 0.7869], ["O", 0.2139, 0.6861, 0.2841], ["O", 0.4518, 0.5999, 0.202], ["Si", 0.1451, 0.3701, 0.5663], ["O", 0.2295, 0.793, 0.8886], ["O", 0.0285, 0.6961, 0.9315], ["O", 0.9237, 0.1838, 0.7818], ["N", 0.641, 0.6524, 0.7661], ["Si", 0.1401, 0.6147, 0.5919], ["O", 0.8397, 0.6436, 0.4874], ["O", 0.7473, 0.0683, 0.814], ["N", 0.4278, 0.9814, 0.3622], ["Al", 0.3079, 0.845, 0.7754], ["O", 0.4378, 0.428, 0.0271], ["O", 0.1157, 0.1394, 0.8332], ["Al", 0.8897, 0.703, 0.9815], ["O", 0.1486, 0.9089, 0.2416], ["O", 0.8859, 0.4103, 0.0611], ["O", 0.1139, 0.3265, 0.444], ["N", 0.4548, 0.225, 0.3892], ["Si", 0.1557, 0.8402, 0.559], ["O", 0.0886, 0.6584, 0.7083], ["Si", 0.7466, 0.7368, 0.4241], ["Si", 0.3692, 0.8889, 0.4561], ["N", 0.5049, 0.0213, 0.1115], ["O", 0.3593, 0.1948, 0.1841], ["N", 0.2213, 0.5679, 0.961], ["N", 0.4964, 0.3661, 0.6093]]}, "run_times": ["r²SCAN and HSE06 on the channel's crystal in our DFT code (4 atoms): 11 s on 16 vCPUs (Intel Xeon).", "melt, quench and vibrations of the glass with PET-MAD, 6 runs (124 atoms): 2,225 to 3,241 s each on 4 vCPUs (AMD EPYC).", "r²SCAN relaxation of the glass in our DFT code, 6 runs (124 atoms): 115 to 308 s each on 16 vCPUs (AMD EPYC, Intel Xeon).", "levels of the glass in our DFT code, once with HSE06 and twice with dielectric-dependent PBE0, 6 runs (124 atoms): 202 to 381 s each on 16 vCPUs (AMD EPYC, Intel Xeon).", "melt and quench of the insulator on the channel with PET-MAD, 10 runs (306 atoms): 886 to 4,164 s each on 16 vCPUs (AMD EPYC, Intel Xeon).", "r²SCAN relaxation of the stack in our DFT code, 10 runs (396 atoms): 277 to 1,438 s each on 16 vCPUs (AMD EPYC, Intel Xeon)."]}